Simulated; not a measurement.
{"formula": "La5Mg3", "space_group": "P4/mmm", "property": "magnetic moments under pressure", "method": {"name": "r²SCAN, from cells of slightly less and more volume with the shape and atoms relaxed, at 0 K", "program": "dft", "known_error": "In our tests of r²SCAN on three strongly magnetic metals, the net moment's fall with pressure was within 12% of the measured one in two of them, but three times too small in YFe₂, and in 29 crystals whose d ln m/d ln V was 1 or more, another meta-GGA found no magnetic order in half, and typically differed by a factor of two in the rest."}, "notes": ["The remaining notes are on the crystal's structure and ground state.", "r²SCAN can give a metal moments that are too large, or that the real one lacks, and can choose the wrong order."], "caution": "The crystal's structure or ground state is in some doubt; see the notes after the results.", "structure": {"cell": {"a": 3.983, "c": 16.831}, "sites": [["La", "1a", 0, 0, 0], ["La", "2g", 0, 0, 0.2353], ["La", "2h", 0.5, 0.5, 0.3834], ["Mg", "1b", 0, 0, 0.5], ["Mg", "2h", 0.5, 0.5, 0.118]], "relaxed_in": "r²SCAN", "starting_structure": "a calculated one from the Alexandria database"}, "values": {"log_moment_slope_with_log_volume": 1.16, "hydrostatic_bulk_modulus_GPa": 30.1}, "ground_state": {"method": "r²SCAN", "program": "dft", "energy_above_hull_meV_per_atom": 9, "magnetic_order": "ferromagnetic", "kind_of_order_is_decided_in_this_method": false}, "notes_on_the_results": {"notes": ["With 2% less and more volume (steps of 0.02 in ln V), and the shape and atoms relaxed, in the same magnetic order, the pressure changes by +0.62 and −0.58 GPa, which is a bulk modulus of 30.1 GPa. Each 1% of volume changes a by 0.32% and c by 0.37%.", "The integral of the spin density's size, which is 0.35 μB per atom, changes by −2.50% when squeezed and by +2.13% when stretched, so d ln m/d ln V is 1.16. The net moment changes by −0.049 and +0.042 μB per formula unit.", "The remaining notes are on the crystal's structure and ground state.", "The magnetic order is undecided, since the lowest states are too close to rank with confidence."]}, "run_times": {"this_property": ["r²SCAN relaxation in a fixed cell, 5 runs (8 atoms, 324 k-points, spin-polarised): from 19 s (1 step) to 38 s (4 steps) on 16 vCPUs (AMD EPYC), summing to 2.5 min."]}}